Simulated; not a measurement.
{"material": "amorphous Al₂Hf₂O₇ on GaSb", "family": "amorphous insulators on silicon, germanium and other cubic channels", "design": {"channel": "GaSb", "host": "Hf", "guest": "Al", "share": 0.5, "nitrogen": 0}, "what": "one periodic stack of amorphous Al₂Hf₂O₇ and GaSb(001), with two interfaces", "formula": "Al30Ga48Hf30O117Sb40", "method": "A stack is periodic, with two abrupt interfaces on GaSb(001), and has no native oxide, interlayer, hydrogen or fixed charge. Both of the channel's faces end in Ga. The insulator has just enough extra anions to take the electrons of the faces' cut bonds. The insulator was melted and quenched between the faces by the learned potential PET-MAD, with every mass set to 25 u, under restraints that keep the channel whole, its back bonds free of anions, the anions apart and the film unpolarised. Then r²SCAN relaxed it for up to about eight steps at one k-point, with the channel's inner planes held, and lined up the two sides by the potentials at their atoms. The insulator's edges are medians over 6 cells of the glass alone, which PET-MAD quenched and r²SCAN relaxed. They are from PBE0 with 1/ε∞ of exact exchange, in one snapshot of PET-MAD's zero-point and 300 K vibrations. The channel's edges are HSE06's at r²SCAN's lattice, with the valence edge raised as spin–orbit coupling raises r²SCAN's. The code is our DFT code, but for the channel's lattice and spin–orbit shift and the glass's ε∞, which are VASP's.", "check_against_measurements": {"summary": "This method failed its check, against internal photoemission from one group on 12 channels and photoemission from seven groups on silicon. Between channels, a change in the insulator's conduction edge over the channel's valence edge was 0.68 eV off (root mean square), where 0.5 was allowed and predicting no change gives 0.70. A change of insulator was 0.69 eV off for electrons, against 0.64, and 0.87 for holes, against 0.92. Without silica, both were about twice as far off as predicting no change. Against internal photoemission, the conduction edges of insulators other than silica lay 0.5 eV too low on silicon, on average, and 0.5 eV too high on germanium. Barriers for holes were 0.7 eV too high on average, and Al₂O₃'s and HfO₂'s on silicon 0.9 to 2.3 eV too high. Nine of the alloy channels weren't compared, SiGe among them. The channel's gap, which the barrier for electrons subtracts, is unchecked, as are the density, the permittivity and the bonds.", "properties": {}}, "caveats": ["The potential feels no long-range field, and it sets where the ions near the interface end up, and so the interface's dipole. Melting eight pairs again in r²SCAN moved their mean barriers by up to 0.7 eV, and the standard errors leave that out.", "A stack has a gap if r²SCAN gives it over 0.3 eV at its one k-point. The others are averaged in, and the mean is unsound if they are the majority.", "By our own rule, a cell is partly crystallised if its cations' strongest Bragg peak is over half a perfect crystal's. Glassy ones have 0.15 to 0.4 of it, and some lie between.", "The hybrid's gaps of these glasses can miss those of real films by about 2 eV either way. Silica's is 9.9 eV against a measured 8.9 (Afanas'ev and Stesmans, 2000)."], "against_photoemission": "This very pair wasn't compared. In the check's Al₂O₃ on GaSb, the insulator's conduction edge over the channel's valence edge is within 0.1 eV of one group's measured value, and the barrier for holes is 1.14 eV above what follows from that group's gap of the insulator. This design may miss by another amount.", "this_stack": {"electron_barrier_ev": 2.603, "hole_barrier_ev": 3.523, "r2scan_gap_at_one_k_point_ev": 1.042}, "mean_of_all_stacks": {"electron_barrier_ev": 2.599, "hole_barrier_ev": 3.527, "percent_with_a_gap": 90.0}, "partly_crystallised": false, "strongest_bragg_peak_of_the_cations": 0.179, "mean_atom_of_the_channel_faces": {"bonds_to_insulator_anions": 2.0, "bonds_to_insulator_cations": 0.0, "bonds_along_the_face": 0.0, "share_with_under_four_bonds": 0.062}, "largest_force_left_ev_angstrom": 0.066, "quench_ps": 13.8, "structure_from_learned_potential": {"lattice_angstrom": [[12.272, 0.0, 0.0], [0.0, 12.272, 0.0], [0.0, 0.0, 32.389]], "sites_fractional": [["Ga", 0.9581, 0.9855, 0.4715], ["Ga", 0.2783, 0.3002, 0.4782], ["Ga", 0.9631, 0.4387, 0.4726], ["Ga", 0.1878, 0.7197, 0.4854], ["Ga", 0.5352, 0.0334, 0.476], ["Ga", 0.7302, 0.2556, 0.4767], ["Ga", 0.4992, 0.4795, 0.4757], ["Ga", 0.7692, 0.7729, 0.4769], ["Sb", 0.1272, 0.374, 0.425], ["Sb", 0.3711, 0.1296, 0.4341], ["Sb", 0.1172, 0.8724, 0.4298], ["Sb", 0.3715, 0.6325, 0.4368], ["Sb", 0.6228, 0.3753, 0.4234], ["Sb", 0.8583, 0.1275, 0.4254], ["Sb", 0.6302, 0.8814, 0.4278], ["Sb", 0.8739, 0.6165, 0.4325], ["Ga", 0.9987, 0.2436, 0.3798], ["Ga", 0.2515, 0.0005, 0.3821], ["Ga", 0.9959, 0.7424, 0.381], ["Ga", 0.257, 0.5095, 0.3817], ["Ga", 0.4943, 0.2448, 0.3803], ["Ga", 0.7479, 0.9992, 0.3772], ["Ga", 0.497, 0.7485, 0.3835], ["Ga", 0.7515, 0.503, 0.3795], ["Sb", 0.125, 0.125, 0.3315], ["Sb", 0.375, 0.375, 0.3315], ["Sb", 0.125, 0.625, 0.3315], ["Sb", 0.375, 0.875, 0.3315], ["Sb", 0.625, 0.125, 0.3315], ["Sb", 0.875, 0.375, 0.3315], ["Sb", 0.625, 0.625, 0.3315], ["Sb", 0.875, 0.875, 0.3315], ["Ga", 0.0, 0.0, 0.2842], ["Ga", 0.25, 0.25, 0.2842], ["Ga", 0.0, 0.5, 0.2842], ["Ga", 0.25, 0.75, 0.2842], ["Ga", 0.5, 0.0, 0.2842], ["Ga", 0.75, 0.25, 0.2842], ["Ga", 0.5, 0.5, 0.2842], ["Ga", 0.75, 0.75, 0.2842], ["Sb", 0.125, 0.375, 0.2368], ["Sb", 0.375, 0.125, 0.2368], ["Sb", 0.125, 0.875, 0.2368], ["Sb", 0.375, 0.625, 0.2368], ["Sb", 0.625, 0.375, 0.2368], ["Sb", 0.875, 0.125, 0.2368], ["Sb", 0.625, 0.875, 0.2368], ["Sb", 0.875, 0.625, 0.2368], ["Ga", 0.0, 0.25, 0.1894], ["Ga", 0.25, 0.0, 0.1894], ["Ga", 0.0, 0.75, 0.1894], ["Ga", 0.25, 0.5, 0.1894], ["Ga", 0.5, 0.25, 0.1894], ["Ga", 0.75, 0.0, 0.1894], ["Ga", 0.5, 0.75, 0.1894], ["Ga", 0.75, 0.5, 0.1894], ["Sb", 0.125, 0.125, 0.1421], ["Sb", 0.375, 0.375, 0.1421], ["Sb", 0.125, 0.625, 0.1421], ["Sb", 0.375, 0.875, 0.1421], ["Sb", 0.625, 0.125, 0.1421], ["Sb", 0.875, 0.375, 0.1421], ["Sb", 0.625, 0.625, 0.1421], ["Sb", 0.875, 0.875, 0.1421], ["Ga", 0.0059, 0.996, 0.0948], ["Ga", 0.2445, 0.2565, 0.0963], ["Ga", 0.002, 0.4961, 0.0964], ["Ga", 0.2485, 0.7549, 0.0954], ["Ga", 0.5023, 0.0005, 0.0922], ["Ga", 0.7435, 0.2555, 0.0946], ["Ga", 0.5041, 0.4975, 0.0897], ["Ga", 0.7426, 0.7551, 0.0976], ["Sb", 0.1321, 0.3877, 0.0458], ["Sb", 0.3688, 0.1376, 0.05], ["Sb", 0.1374, 0.8839, 0.0445], ["Sb", 0.3694, 0.64, 0.0446], ["Sb", 0.6319, 0.3717, 0.0399], ["Sb", 0.8744, 0.124, 0.052], ["Sb", 0.6348, 0.8742, 0.0451], ["Sb", 0.8726, 0.629, 0.0571], ["Ga", 0.0117, 0.2391, 0.0103], ["Ga", 0.2746, 0.0042, 0.9949], ["Ga", 0.0023, 0.7438, 0.0119], ["Ga", 0.2125, 0.5568, 0.9975], ["Ga", 0.4706, 0.2676, 0.996], ["Ga", 0.7471, 0.0226, 0.9992], ["Ga", 0.4697, 0.7953, 0.9997], ["Ga", 0.7603, 0.5255, 0.0017], ["O", 0.0865, 0.8593, 0.7619], ["O", 0.6178, 0.7632, 0.891], ["O", 0.4026, 0.3766, 0.4984], ["O", 0.1541, 0.6395, 0.8385], ["Hf", 0.3638, 0.8141, 0.8178], ["O", 0.1761, 0.7105, 0.6989], ["O", 0.5283, 0.2696, 0.5653], ["O", 0.5244, 0.4395, 0.8201], ["Hf", 0.3047, 0.1507, 0.7259], ["Al", 0.9707, 0.8089, 0.5403], ["Al", 0.7504, 0.308, 0.6746], ["O", 0.0288, 0.208, 0.9572], ["Hf", 0.2085, 0.9329, 0.8901], ["O", 0.6161, 0.0876, 0.9903], ["Al", 0.1262, 0.761, 0.808], ["O", 0.8265, 0.4391, 0.5771], ["O", 0.5037, 0.1368, 0.8318], ["Hf", 0.1698, 0.7899, 0.6027], ["O", 0.9256, 0.239, 0.5836], ["Al", 0.0981, 0.4595, 0.6508], ["Hf", 0.1521, 0.4733, 0.5479], ["O", 0.353, 0.8542, 0.8848], ["Al", 0.6889, 0.6744, 0.6271], ["Hf", 0.6274, 0.8214, 0.7958], ["O", 0.0242, 0.9406, 0.8746], ["Al", 0.607, 0.6381, 0.5432], ["Al", 0.7543, 0.9872, 0.7473], ["O", 0.6696, 0.7321, 0.513], ["O", 0.3055, 0.4774, 0.8524], ["O", 0.0794, 0.3146, 0.6502], ["O", 0.8712, 0.3912, 0.667], ["Al", 0.278, 0.1353, 0.6014], ["Hf", 0.3411, 0.4326, 0.9167], ["O", 0.1572, 0.5873, 0.5068], ["O", 0.8275, 0.995, 0.6234], ["Al", 0.0436, 0.6794, 0.6812], ["Al", 0.7485, 0.7297, 0.8728], ["Al", 0.8723, 0.0547, 0.671], ["O", 0.2367, 0.448, 0.6616], ["Al", 0.7682, 0.2441, 0.7711], ["O", 0.7385, 0.6057, 0.9], ["O", 0.4758, 0.5257, 0.8982], ["Hf", 0.8085, 0.1567, 0.9083], ["O", 0.057, 0.2339, 0.8541], ["Hf", 0.346, 0.4582, 0.719], ["Al", 0.2289, 0.2999, 0.656], ["O", 0.3949, 0.049, 0.6111], ["O", 0.071, 0.6189, 0.9856], ["Al", 0.4997, 0.0526, 0.6486], ["O", 0.6396, 0.59, 0.9798], ["O", 0.8495, 0.829, 0.8787], ["O", 0.8788, 0.3011, 0.9089], ["O", 0.6687, 0.3394, 0.6335], ["O", 0.4679, 0.7724, 0.6907], ["O", 0.9799, 0.7137, 0.8129], ["O", 0.2377, 0.1481, 0.6586], ["O", 0.8984, 0.2955, 0.7937], ["Hf", 0.5839, 0.6234, 0.926], ["O", 0.3804, 0.5924, 0.6828], ["Hf", 0.4682, 0.9145, 0.7239], ["Al", 0.0162, 0.5939, 0.8489], ["Hf", 0.8541, 0.714, 0.7692], ["O", 0.4311, 0.6764, 0.8369], ["Al", 0.491, 0.8363, 0.8988], ["Hf", 0.6325, 0.1371, 0.5568], ["O", 0.9239, 0.8067, 0.9707], ["O", 0.1669, 0.0574, 0.7269], ["O", 0.2922, 0.0922, 0.544], ["Hf", 0.1161, 0.0377, 0.6635], ["O", 0.6967, 0.5904, 0.5827], ["O", 0.5635, 0.9437, 0.6728], ["Al", 0.6947, 0.9438, 0.6444], ["O", 0.5748, 0.6167, 0.6518], ["O", 0.8419, 0.8846, 0.7757], ["Hf", 0.5716, 0.3055, 0.8544], ["Al", 0.9644, 0.1801, 0.8201], ["O", 0.8186, 0.6159, 0.6464], ["O", 0.9268, 0.7007, 0.7142], ["O", 0.9157, 0.6848, 0.5528], ["O", 0.5804, 0.5046, 0.5229], ["Al", 0.373, 0.0889, 0.8134], ["O", 0.2258, 0.3328, 0.532], ["O", 0.2619, 0.495, 0.7668], ["O", 0.1569, 0.893, 0.6468], ["O", 0.7174, 0.3121, 0.7273], ["O", 0.8862, 0.5055, 0.8465], ["O", 0.8663, 0.5081, 0.9578], ["O", 0.6166, 0.0703, 0.616], ["O", 0.6989, 0.8111, 0.6273], ["Hf", 0.3272, 0.1753, 0.9087], ["Al", 0.0509, 0.996, 0.7512], ["O", 0.2994, 0.0747, 0.8613], ["Hf", 0.9871, 0.8161, 0.9161], ["Hf", 0.8903, 0.9494, 0.8348], ["O", 0.7405, 0.7119, 0.8195], ["O", 0.5172, 0.8871, 0.8407], ["Al", 0.2021, 0.8118, 0.7357], ["O", 0.0097, 0.9143, 0.5761], ["Al", 0.3894, 0.9898, 0.5604], ["Hf", 0.5957, 0.028, 0.8594], ["O", 0.49, 0.5483, 0.7502], ["O", 0.4741, 0.3508, 0.7278], ["O", 0.4864, 0.7851, 0.7687], ["Al", 0.2054, 0.5154, 0.8152], ["O", 0.4829, 0.7478, 0.9455], ["O", 0.3031, 0.277, 0.607], ["Hf", 0.3894, 0.3634, 0.5633], ["O", 0.4926, 0.4515, 0.5998], ["O", 0.0455, 0.7037, 0.6271], ["Hf", 0.8503, 0.5298, 0.6992], ["O", 0.4047, 0.3775, 0.9687], ["O", 0.72, 0.9507, 0.8358], ["O", 0.4415, 0.1563, 0.9525], ["O", 0.988, 0.1133, 0.639], ["O", 0.8913, 0.8615, 0.4985], ["Al", 0.5101, 0.0336, 0.9628], ["O", 0.9809, 0.004, 0.7038], ["O", 0.0194, 0.057, 0.5178], ["O", 0.7265, 0.284, 0.5427], ["O", 0.1992, 0.8639, 0.8344], ["O", 0.6922, 0.7315, 0.7441], ["Al", 0.8775, 0.334, 0.545], ["O", 0.7918, 0.1079, 0.7703], ["O", 0.4334, 0.0794, 0.6986], ["O", 0.2246, 0.2993, 0.9162], ["O", 0.378, 0.9693, 0.7823], ["O", 0.8782, 0.5301, 0.763], ["O", 0.1482, 0.0686, 0.5962], ["O", 0.0327, 0.4564, 0.9101], ["Hf", 0.9031, 0.5749, 0.5942], ["Hf", 0.6516, 0.4059, 0.5798], ["Hf", 0.8157, 0.4562, 0.8989], ["O", 0.6649, 0.3002, 0.802], ["O", 0.2527, 0.7403, 0.7779], ["O", 0.1425, 0.8353, 0.9305], ["O", 0.3015, 0.5071, 0.5768], ["Al", 0.4361, 0.5375, 0.8429], ["O", 0.3002, 0.7182, 0.6261], ["Al", 0.9325, 0.4387, 0.8], ["O", 0.9991, 0.055, 0.7961], ["Hf", 0.5919, 0.4158, 0.7569], ["O", 0.2451, 0.0476, 0.9402], ["O", 0.9881, 0.655, 0.9004], ["Hf", 0.4245, 0.5947, 0.6149], ["O", 0.4271, 0.294, 0.8852], ["O", 0.6744, 0.3874, 0.8908], ["O", 0.6597, 0.1656, 0.8865], ["O", 0.2752, 0.3006, 0.7083], ["O", 0.4153, 0.9373, 0.9854], ["O", 0.021, 0.5369, 0.6843], ["O", 0.3206, 0.1885, 0.7827], ["Hf", 0.563, 0.652, 0.7132], ["O", 0.3072, 0.869, 0.7079], ["O", 0.1191, 0.7998, 0.5323], ["O", 0.9991, 0.425, 0.5288], ["O", 0.0655, 0.4711, 0.8158], ["O", 0.2438, 0.5325, 0.9445], ["O", 0.6175, 0.9516, 0.7588], ["Hf", 0.1544, 0.9902, 0.5435], ["O", 0.5125, 0.0126, 0.5346], ["O", 0.8641, 0.3273, 0.4888], ["O", 0.6874, 0.5206, 0.7173], ["O", 0.5396, 0.9707, 0.9147], ["Hf", 0.0591, 0.2993, 0.9081], ["Al", 0.3269, 0.7315, 0.6808], ["Hf", 0.9161, 0.0639, 0.5782], ["O", 0.6291, 0.1453, 0.4917], ["O", 0.7624, 0.9851, 0.6944], ["Al", 0.0002, 0.5624, 0.9434], ["O", 0.058, 0.4995, 0.6005], ["O", 0.8144, 0.0422, 0.9487], ["O", 0.2837, 0.8899, 0.5644], ["O", 0.4925, 0.6783, 0.5721], ["Al", 0.9465, 0.2598, 0.6393], ["O", 0.8348, 0.1951, 0.6695], ["O", 0.872, 0.1076, 0.8554], ["O", 0.781, 0.0714, 0.5488]]}, "structure_after_r2scan": {"lattice_angstrom": [[12.272, 0.0, 0.0], [0.0, 12.272, 0.0], [0.0, 0.0, 32.389]], "sites_fractional": [["Ga", 0.9601, 0.9832, 0.4688], ["Ga", 0.2786, 0.2965, 0.4744], ["Ga", 0.9654, 0.4415, 0.4701], ["Ga", 0.1926, 0.7185, 0.4815], ["Ga", 0.5363, 0.0329, 0.4733], ["Ga", 0.7316, 0.2568, 0.4756], ["Ga", 0.497, 0.4782, 0.4722], ["Ga", 0.7696, 0.7714, 0.4753], ["Sb", 0.1274, 0.3733, 0.4232], ["Sb", 0.372, 0.128, 0.4323], ["Sb", 0.1187, 0.8721, 0.428], ["Sb", 0.3733, 0.6338, 0.4356], ["Sb", 0.6232, 0.3746, 0.4217], ["Sb", 0.8586, 0.1271, 0.425], ["Sb", 0.633, 0.8821, 0.4268], ["Sb", 0.8736, 0.6161, 0.4318], ["Ga", 0.9981, 0.2425, 0.3793], ["Ga", 0.2515, 0.0005, 0.3811], ["Ga", 0.9947, 0.7415, 0.3804], ["Ga", 0.2565, 0.5101, 0.3811], ["Ga", 0.4948, 0.2445, 0.3793], ["Ga", 0.7487, 0.0001, 0.3764], ["Ga", 0.4992, 0.7506, 0.3826], ["Ga", 0.7515, 0.5033, 0.3788], ["Sb", 0.125, 0.125, 0.3315], ["Sb", 0.375, 0.375, 0.3315], ["Sb", 0.125, 0.625, 0.3315], ["Sb", 0.375, 0.875, 0.3315], ["Sb", 0.625, 0.125, 0.3315], ["Sb", 0.875, 0.375, 0.3315], ["Sb", 0.625, 0.625, 0.3315], ["Sb", 0.875, 0.875, 0.3315], ["Ga", 0.0, 0.0, 0.2842], ["Ga", 0.25, 0.25, 0.2842], ["Ga", 0.0, 0.5, 0.2842], ["Ga", 0.25, 0.75, 0.2842], ["Ga", 0.5, 0.0, 0.2842], ["Ga", 0.75, 0.25, 0.2842], ["Ga", 0.5, 0.5, 0.2842], ["Ga", 0.75, 0.75, 0.2842], ["Sb", 0.125, 0.375, 0.2368], ["Sb", 0.375, 0.125, 0.2368], ["Sb", 0.125, 0.875, 0.2368], ["Sb", 0.375, 0.625, 0.2368], ["Sb", 0.625, 0.375, 0.2368], ["Sb", 0.875, 0.125, 0.2368], ["Sb", 0.625, 0.875, 0.2368], ["Sb", 0.875, 0.625, 0.2368], ["Ga", 0.0, 0.25, 0.1894], ["Ga", 0.25, 0.0, 0.1894], ["Ga", 0.0, 0.75, 0.1894], ["Ga", 0.25, 0.5, 0.1894], ["Ga", 0.5, 0.25, 0.1894], ["Ga", 0.75, 0.0, 0.1894], ["Ga", 0.5, 0.75, 0.1894], ["Ga", 0.75, 0.5, 0.1894], ["Sb", 0.125, 0.125, 0.1421], ["Sb", 0.375, 0.375, 0.1421], ["Sb", 0.125, 0.625, 0.1421], ["Sb", 0.375, 0.875, 0.1421], ["Sb", 0.625, 0.125, 0.1421], ["Sb", 0.875, 0.375, 0.1421], ["Sb", 0.625, 0.625, 0.1421], ["Sb", 0.875, 0.875, 0.1421], ["Ga", 0.0076, 0.9945, 0.0938], ["Ga", 0.2474, 0.2536, 0.0952], ["Ga", 0.0023, 0.4955, 0.0961], ["Ga", 0.2511, 0.7524, 0.0941], ["Ga", 0.5036, 0.9986, 0.0917], ["Ga", 0.7455, 0.2536, 0.0942], ["Ga", 0.5056, 0.4954, 0.089], ["Ga", 0.7448, 0.7526, 0.0964], ["Sb", 0.1312, 0.385, 0.045], ["Sb", 0.3697, 0.1321, 0.0474], ["Sb", 0.1378, 0.8796, 0.0423], ["Sb", 0.3686, 0.6337, 0.0421], ["Sb", 0.633, 0.3671, 0.0383], ["Sb", 0.8729, 0.1203, 0.0503], ["Sb", 0.6341, 0.8711, 0.0431], ["Sb", 0.8736, 0.6257, 0.0547], ["Ga", 0.0119, 0.2358, 0.0091], ["Ga", 0.2757, 0.9969, 0.9917], ["Ga", 0.0043, 0.7384, 0.0088], ["Ga", 0.2112, 0.5471, 0.9953], ["Ga", 0.476, 0.2565, 0.993], ["Ga", 0.7461, 0.0198, 0.9967], ["Ga", 0.4699, 0.7871, 0.9974], ["Ga", 0.7627, 0.5183, 0.9995], ["O", 0.0875, 0.854, 0.7584], ["O", 0.6187, 0.7542, 0.8876], ["O", 0.4025, 0.3731, 0.494], ["O", 0.1553, 0.6297, 0.8349], ["Hf", 0.3653, 0.8026, 0.8142], ["O", 0.1739, 0.7057, 0.6947], ["O", 0.5286, 0.2665, 0.5609], ["O", 0.5241, 0.4275, 0.8161], ["Hf", 0.3058, 0.1471, 0.722], ["Al", 0.9738, 0.8054, 0.5368], ["Al", 0.7495, 0.3006, 0.6704], ["O", 0.0377, 0.2015, 0.9568], ["Hf", 0.2101, 0.9211, 0.8869], ["O", 0.6155, 0.0848, 0.9861], ["Al", 0.1276, 0.7514, 0.8045], ["O", 0.8304, 0.4427, 0.5747], ["O", 0.5065, 0.1235, 0.8263], ["Hf", 0.1703, 0.7868, 0.5985], ["O", 0.9262, 0.2388, 0.5801], ["Al", 0.1037, 0.4568, 0.6462], ["Hf", 0.1574, 0.4716, 0.5423], ["O", 0.355, 0.8419, 0.8811], ["Al", 0.6895, 0.6698, 0.6228], ["Hf", 0.6285, 0.8115, 0.7919], ["O", 0.0261, 0.9312, 0.871], ["Al", 0.6011, 0.6365, 0.5393], ["Al", 0.7571, 0.9769, 0.7427], ["O", 0.6636, 0.7303, 0.5087], ["O", 0.3062, 0.4665, 0.849], ["O", 0.0808, 0.3127, 0.646], ["O", 0.8715, 0.3838, 0.6639], ["Al", 0.2792, 0.132, 0.5976], ["Hf", 0.3434, 0.4214, 0.9138], ["O", 0.1608, 0.5828, 0.5001], ["O", 0.8295, 0.991, 0.6184], ["Al", 0.0415, 0.6757, 0.6772], ["Al", 0.749, 0.7196, 0.8693], ["Al", 0.874, 0.0488, 0.6664], ["O", 0.2415, 0.4433, 0.6572], ["Al", 0.7688, 0.2342, 0.7667], ["O", 0.7373, 0.5948, 0.8958], ["O", 0.4779, 0.5153, 0.8945], ["Hf", 0.8067, 0.1494, 0.9049], ["O", 0.0552, 0.2246, 0.8522], ["Hf", 0.3468, 0.4516, 0.7157], ["Al", 0.2301, 0.2953, 0.6521], ["O", 0.3961, 0.0455, 0.6076], ["O", 0.0717, 0.6123, 0.9822], ["Al", 0.501, 0.0478, 0.6451], ["O", 0.6421, 0.5782, 0.9756], ["O", 0.8507, 0.8187, 0.8746], ["O", 0.8804, 0.2913, 0.9076], ["O", 0.6706, 0.3354, 0.6289], ["O", 0.4695, 0.7666, 0.6865], ["O", 0.9819, 0.7049, 0.809], ["O", 0.2393, 0.1444, 0.6546], ["O", 0.8979, 0.2859, 0.7903], ["Hf", 0.5843, 0.6148, 0.9228], ["O", 0.3809, 0.588, 0.6799], ["Hf", 0.4703, 0.9067, 0.7199], ["Al", 0.0172, 0.5845, 0.8452], ["Hf", 0.855, 0.7038, 0.7656], ["O", 0.4334, 0.6638, 0.8319], ["Al", 0.4925, 0.827, 0.8961], ["Hf", 0.6337, 0.1362, 0.5536], ["O", 0.9259, 0.7997, 0.9671], ["O", 0.168, 0.0537, 0.723], ["O", 0.2943, 0.0882, 0.5404], ["Hf", 0.1174, 0.034, 0.6595], ["O", 0.6877, 0.5861, 0.5786], ["O", 0.5649, 0.9385, 0.6685], ["Al", 0.6965, 0.9385, 0.6398], ["O", 0.5756, 0.6133, 0.6483], ["O", 0.843, 0.8753, 0.7716], ["Hf", 0.5734, 0.2936, 0.8502], ["Al", 0.9643, 0.1711, 0.8175], ["O", 0.818, 0.6098, 0.6417], ["O", 0.9247, 0.6927, 0.71], ["O", 0.9175, 0.6812, 0.5488], ["O", 0.5782, 0.5022, 0.5191], ["Al", 0.3746, 0.0773, 0.8094], ["O", 0.2264, 0.3289, 0.5279], ["O", 0.2618, 0.4868, 0.7632], ["O", 0.1589, 0.8899, 0.6424], ["O", 0.7162, 0.3025, 0.7231], ["O", 0.8873, 0.4955, 0.8428], ["O", 0.8667, 0.5009, 0.9548], ["O", 0.6179, 0.0667, 0.6125], ["O", 0.6996, 0.8065, 0.6218], ["Hf", 0.3285, 0.1647, 0.9048], ["Al", 0.0521, 0.9908, 0.7473], ["O", 0.3036, 0.0626, 0.8576], ["Hf", 0.9884, 0.8066, 0.9125], ["Hf", 0.8912, 0.94, 0.831], ["O", 0.7417, 0.7023, 0.816], ["O", 0.5182, 0.8764, 0.837], ["Al", 0.202, 0.8052, 0.7322], ["O", 0.015, 0.9112, 0.572], ["Al", 0.3913, 0.9857, 0.5572], ["Hf", 0.5958, 0.017, 0.856], ["O", 0.4891, 0.5359, 0.7458], ["O", 0.473, 0.3389, 0.7233], ["O", 0.4887, 0.7743, 0.7643], ["Al", 0.2061, 0.5052, 0.8119], ["O", 0.4847, 0.7395, 0.9429], ["O", 0.3048, 0.2736, 0.6031], ["Hf", 0.3917, 0.3595, 0.5594], ["O", 0.493, 0.4484, 0.5961], ["O", 0.0423, 0.7013, 0.6229], ["Hf", 0.8483, 0.5233, 0.6947], ["O", 0.4139, 0.3658, 0.9639], ["O", 0.721, 0.9421, 0.8316], ["O", 0.4384, 0.1454, 0.9498], ["O", 0.9896, 0.1101, 0.6348], ["O", 0.8932, 0.8594, 0.4958], ["Al", 0.5103, 0.0247, 0.9596], ["O", 0.9826, 0.9995, 0.6996], ["O", 0.0215, 0.0567, 0.5146], ["O", 0.7273, 0.2872, 0.5388], ["O", 0.2012, 0.8529, 0.8311], ["O", 0.6939, 0.7198, 0.7405], ["Al", 0.8792, 0.3369, 0.5423], ["O", 0.7928, 0.0985, 0.765], ["O", 0.4334, 0.0731, 0.6948], ["O", 0.2272, 0.2893, 0.9124], ["O", 0.3806, 0.9571, 0.7789], ["O", 0.8792, 0.5211, 0.7587], ["O", 0.1491, 0.0667, 0.5922], ["O", 0.0331, 0.4466, 0.9076], ["Hf", 0.9158, 0.5751, 0.5918], ["Hf", 0.6536, 0.409, 0.5763], ["Hf", 0.8181, 0.4474, 0.8956], ["O", 0.6641, 0.2871, 0.7975], ["O", 0.2529, 0.7315, 0.7738], ["O", 0.1443, 0.8219, 0.9264], ["O", 0.304, 0.5053, 0.5718], ["Al", 0.4369, 0.5256, 0.8396], ["O", 0.2988, 0.7136, 0.6227], ["Al", 0.9328, 0.4294, 0.7961], ["O", 0.9993, 0.0475, 0.7925], ["Hf", 0.5908, 0.4036, 0.7527], ["O", 0.2458, 0.0364, 0.9365], ["O", 0.9881, 0.645, 0.8967], ["Hf", 0.4236, 0.5909, 0.6112], ["O", 0.4295, 0.281, 0.8811], ["O", 0.6796, 0.3746, 0.8856], ["O", 0.6582, 0.155, 0.8827], ["O", 0.2715, 0.2963, 0.7052], ["O", 0.4159, 0.929, 0.9826], ["O", 0.0196, 0.5328, 0.6775], ["O", 0.3214, 0.178, 0.7793], ["Hf", 0.5618, 0.6433, 0.7098], ["O", 0.3079, 0.8612, 0.7045], ["O", 0.1214, 0.7928, 0.5286], ["O", 0.0011, 0.4277, 0.5261], ["O", 0.0658, 0.4625, 0.8115], ["O", 0.2462, 0.5188, 0.9428], ["O", 0.6208, 0.9393, 0.7539], ["Hf", 0.1565, 0.988, 0.5396], ["O", 0.5145, 0.0099, 0.5315], ["O", 0.8656, 0.3316, 0.486], ["O", 0.6862, 0.5108, 0.7127], ["O", 0.5399, 0.9612, 0.9117], ["Hf", 0.0604, 0.2898, 0.9064], ["Al", 0.3272, 0.7268, 0.6772], ["Hf", 0.9192, 0.0635, 0.5741], ["O", 0.6276, 0.146, 0.4888], ["O", 0.7653, 0.9763, 0.6896], ["Al", 0.0009, 0.5543, 0.9404], ["O", 0.0688, 0.4996, 0.5959], ["O", 0.8136, 0.0376, 0.9459], ["O", 0.2849, 0.886, 0.5605], ["O", 0.4853, 0.6757, 0.5676], ["Al", 0.9472, 0.257, 0.6359], ["O", 0.8348, 0.1887, 0.6651], ["O", 0.8717, 0.0977, 0.8524], ["O", 0.7848, 0.0764, 0.5444]]}, "definitions": "The barrier for holes is the channel's valence edge less the insulator's, and that for electrons is the insulator's conduction edge less the channel's. By our own rule, the glass's valence edge passes over one filled level for every 20 anions, which in oxides usually puts it 0.2 to 0.7 eV under the highest, and with nitrogen can put it further. Its conduction edge passes over up to as many empty levels that are spread over fewer than ten atoms.", "run_times": ["r²SCAN and HSE06 on the channel's crystal in our DFT code (8 atoms): 64 s on 16 vCPUs (AMD EPYC).", "melt, quench and vibrations of the glass with PET-MAD, 6 runs (110 atoms): 1,183 to 3,055 s each on 4 vCPUs (AMD EPYC, Intel Xeon).", "r²SCAN relaxation of the glass in our DFT code, 6 runs (110 atoms): 103 to 421 s each on 16 vCPUs (AMD EPYC, Intel Xeon).", "levels of the glass in our DFT code, once with HSE06 and twice with dielectric-dependent PBE0, 6 runs (110 atoms): 289 to 497 s each on 16 vCPUs (AMD EPYC).", "melt and quench of the insulator on the channel with PET-MAD, 10 runs (265 atoms): 516 to 1,347 s each on 16 vCPUs (AMD EPYC, Intel Xeon).", "r²SCAN relaxation of the stack in our DFT code, 10 runs (265 atoms): 370 to 1,816 s each on 16 vCPUs (AMD EPYC, Intel Xeon)."]}